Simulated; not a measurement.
{"formula": "GeO2", "space_group": "P4_2/mnm", "property": "the volume at which its energy is least, and the bulk modulus", "method": {"name": "AFQMC on the volume, starting from the crystal as relaxed in r²SCAN", "program": "Our DFT code; VASP 6.6.1", "by_quantity": ["bulk modulus: AFQMC, under hydrostatic pressure; in a supercell of 12 atoms, carried to the infinite crystal by the RPA", "volume: AFQMC; in a supercell of 12 atoms, carried to the infinite crystal by the RPA"], "in_general": "Auxiliary-field quantum Monte Carlo (AFQMC), without a constraint, in a supercell of up to 168 electrons, carried to the infinite crystal by Hartree–Fock and the random-phase approximation (RPA). It takes three volumes, without vibrations. For twelve simple crystals its volumes lay 0.9% above the measurements in Goldzak et al. (2022) on average, and r²SCAN's 1.2%. Its bulk moduli missed by 2% (at most 8%), and r²SCAN's by 3%. Our DFT code does the random walk, with harder atomic datasets than a ground state's, at their own cutoff. VASP gives Hartree–Fock and the RPA. Our own scripts choose the supercells, extrapolate in the basis and the k-mesh, and add the parts.", "caveats": ["Our DFT code calculated the energy by auxiliary-field quantum Monte Carlo (AFQMC) at 8.42, 9.31 and 10.28 Å³ per atom, in a supercell of 12 atoms at one k-point, with a basis made from PBEsol's orbitals. VASP carried it to the infinite crystal by the random-phase approximation (RPA) on Hartree–Fock orbitals. The cell's shape changes as it does under a slight pressure in r²SCAN. At each volume, r²SCAN relaxed the atoms.", "The errors are judged from the walk's noise, and from our tests on other crystals against measurements and in larger supercells."]}, "notes": ["Our DFT code calculated the energy by auxiliary-field quantum Monte Carlo (AFQMC) at 8.42, 9.31 and 10.28 Å³ per atom, in a supercell of 12 atoms at one k-point, with a basis made from PBEsol's orbitals. VASP carried it to the infinite crystal by the random-phase approximation (RPA) on Hartree–Fock orbitals. The cell's shape changes as it does under a slight pressure in r²SCAN. At each volume, r²SCAN relaxed the atoms.", "The errors are judged from the walk's noise, and from our tests on other crystals against measurements and in larger supercells. The curve's shape is r²SCAN's: the volume takes only its slope from AFQMC, and the bulk modulus its curvature too."], "values": {"volume_by_AFQMC_in_Å³_per_atom": 9.31, "correction_by_AFQMC_to_the_volume_in_%": 0, "bulk_modulus_by_AFQMC_in_GPa": 259}, "structure": {"cell": {"a": 4.411, "c": 2.87}, "sites": [["Ge", "2a", 0, 0, 0], ["O", "4f", 0.306, 0.306, 0]], "relaxed_in": "r²SCAN", "starting_structure": "a measured one from the Crystallography Open Database"}, "notes_on_the_results": {"notes": ["Volume by AFQMC: 9.31 ± 0.10 Å³ per atom, with the atoms at rest, which is all but the same as r²SCAN's 9.31.", "Bulk modulus by AFQMC: 259 ± 20 GPa, at that volume. On the same path r²SCAN gives 237 GPa, at its own volume.", "From the smallest volume to the largest, AFQMC's energy changes by −19 meV per atom, and r²SCAN's by −19. Of AFQMC's, Hartree–Fock gives 83, the RPA's correlation −26 and the walk −75.", "Found in the same way, and set against r²SCAN's, the volume with Hartree–Fock alone is about 3% smaller, and with the RPA on Hartree–Fock orbitals it is about 3% smaller."], "on_the_method": {"uncertainty_of_the_calculation": {"bulk modulus": "20 GPa", "volume": "0.1 Å³ per atom"}}}, "run_times": {"this_calculation": ["Our DFT code, PBEsol ground state (6 atoms, 45 k-points): 1 s on 4 vCPUs (AMD EPYC).", "Our DFT code, r²SCAN relaxation in a fixed cell, 5 runs (6 atoms, 648 k-points): from 8 s (1 step) to 18 s (3 steps) on 4 vCPUs, summing to 69 s.", "Our DFT code, free-projection AFQMC energy with its PBEsol orbitals, 3 runs (12 atoms, 1 k-point, 64 correlated electrons, 208 orbitals): from 6.1 min (statistical error of 0.6 meV per atom) to 10 min (statistical error of 0.7 meV per atom) on 32 vCPUs, summing to 24 min."]}}